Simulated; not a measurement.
{"formula": "Mg2TiAl5", "space_group": "I4/mmm", "property": "orbital make-up of the electronic states", "method": {"name": "r²SCAN, with Löwdin's projections of the states", "program": "our DFT code", "known_error": "In our tests on 61 crystals, our DFT code and VASP agreed within 0.05 eV on a centre and 1 point on a share nine times in ten, but another choice of orbitals often changes a share by 10 to 60% of itself, and typically moves a centre by 0.1 eV, or by 0.3 for an early metal's d and 0.7 for a metal's p."}, "notes": ["Our DFT code projects the states on free atoms' orbitals, made orthogonal by Löwdin's method, and our own script averages over energy, so counts and shares are approximate.", "A shell's centre is the mean energy of the middle 80% of its filled states, over all its element's atoms, and its marks are the means around their 10% and 90% points. Its count includes its share of the bonds, so a formally empty shell has one too.", "Energies are from the Fermi level, and states are counted down to −17 eV. A shell may have gaps between its marks, so its centre is a mean and needn't be a level. Weight in a distant band can pull a mark far out, and the centre too.", "Densities of states are of both spins, and are converged to about 5%, except beside narrow peaks and in dips. Those at the Fermi level are averaged over about 0.1 eV, so beside a steep edge they take in its tail.", "The rest of the states lies in shells that aren't named, such as most elements' outer s, or in no orbital, as between the atoms. Most metals' empty p shells aren't projected on, so their neighbours' counts and shares take in part of that weight."], "values": {"filled_shells": {"Ti 3d": {"electrons_per_atom": 3.1, "centre_eV": -1.83, "lower_mark_eV": -4.7, "upper_mark_eV": -0.4}, "Al 3p": {"electrons_per_atom": 2.5, "centre_eV": -3.65, "lower_mark_eV": -7.6, "upper_mark_eV": -0.9}}, "states_at_the_fermi_level_per_eV_per_atom": 0.37, "mean_states_per_eV_per_atom_in_ranges_from_the_fermi_level": {"−1.5 to 0 eV": 0.41, "−0.3 to 0 eV": 0.32, "0 to 0.3 eV": 0.46, "0 to 1.5 eV": 0.53}, "shares_at_the_fermi_level_percent": {"Al 3p": 39, "Ti 3d": 31, "the rest": 30}, "states_at_the_fermi_level_per_eV_per_atom_of_its_element": {"Ti 3d": 0.93, "Al 3p": 0.23}}, "structure": {"cell": {"a": 3.966, "c": 17.279}, "sites": [["Mg", "4e", 0, 0, 0.2504], ["Ti", "2a", 0, 0, 0], ["Al", "2b", 0, 0, 0.5], ["Al", "8g", 0, 0.5, 0.1177]], "relaxed_in": "r²SCAN", "starting_structure": "a calculated one from the Alexandria database"}, "ground_state": {"method": "r²SCAN", "program": "our DFT code", "energy_above_hull_meV_per_atom": 58, "magnetic_order": "none"}, "notes_on_the_results": {"notes": ["Within 1.5 eV of the Fermi level the density of states, per eV and atom and averaged over about 0.1 eV, is highest (0.80) at +1.45 eV. Within 1.5 eV of the Fermi level it is lowest (0.32) at −0.15 eV."]}, "run_times": {"this_property": ["Our DFT code, r²SCAN single point with density of states (8 atoms, 9×9×9 k-mesh, 17×17×17 k-mesh for the density of states): 10 s on 16 vCPUs (AMD EPYC)."]}}